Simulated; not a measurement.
{"formula": "Ba2BePaS5", "space_group": "P2_1", "property": "electric field gradients and quadrupole couplings", "method": {"name": "r²SCAN+rVV10", "program": "dft", "known_error": "In our tests on 74 crystals, none a known magnet or with a U, 83 quadrupole couplings lay typically 10% from the measured ones, but small ones can be far off, and in four salts with nearly degenerate d orbitals Fe's Mössbauer splittings were mostly 1.6 to 3 times too large."}, "notes": ["The gradients are for atoms at rest. Vzz is the tensor's principal value of largest size. A coupling is the size of eQVzz/h, for the isotope's tabulated quadrupole moment Q (Stone, IAEA, INDC(NDS)-0833, 2021). A site's number counts its element's sites in the structure's order.", "Spin–orbit coupling is left out, which can move the gradients at and beside Pa. In our tests it moved some heavy elements' by next to nothing, and Bi's in Bi₂Se₃ by over half.", "The gradients are those of the magnetic state, whose order, uneven filling of the orbitals or slight distortion can give a site a gradient or an asymmetry that the structure's symmetry forbids. Where it makes a site's atoms differ, the largest is given. An NQR line leaves out the hyperfine field of that order, which would split it.", "The remaining notes are on the crystal's structure and ground state.", "Few compounds of Pa have been made, so a missing competing phase is likelier than usual.", "A partly filled 5f shell has several states in r²SCAN, and a calculation can end in one that is up to 0.1 eV per atom above the lowest, with another gap and another ranking of the magnetic orders. An order of the 5f electrons can distort a crystal far more here than it really does: in our tests it strained a cubic one by 3.5%.", "r²SCAN puts the filled 5f levels of protactinium too high and the empty ones too low, so the real gap may be much wider than r²SCAN's.", "The ground state's band edges weren't searched for again with spin–orbit coupling, so its gap with that may be too wide. The ground state's two gaps alone don't show whether spin–orbit coupling has inverted the bands.", "With spin–orbit coupling a gap in r²SCAN+rVV10 is usually too narrow, unless the bands are inverted, so it needn't be nearer the real one than the gap without.", "r²SCAN+rVV10 can choose the wrong magnetic order, or give one to a crystal that really has none."], "caution": "Some of these results are doubtful; see the notes after them.", "structure": {"cell": {"a": 8.332, "b": 12.941, "c": 8.918, "beta": 103.29}, "sites": [["Ba", "2a", 0.0583, 0, 0.2376], ["Ba", "2a", 0.0595, 0.3458, 0.2232], ["Ba", "2a", 0.434, 0.8414, 0.7678], ["Ba", "2a", 0.4413, 0.4966, 0.7517], ["Be", "2a", 0.2227, 0.0734, 0.8881], ["Be", "2a", 0.3421, 0.5589, 0.1206], ["Pa", "2a", 0.0872, 0.685, 0.3705], ["Pa", "2a", 0.4037, 0.1871, 0.6184], ["S", "2a", 0.0264, 0.1652, 0.9326], ["S", "2a", 0.1522, 0.3268, 0.6014], ["S", "2a", 0.1623, 0.0399, 0.6348], ["S", "2a", 0.1677, 0.6712, 0.6777], ["S", "2a", 0.2511, 0.9341, 0.9989], ["S", "2a", 0.2607, 0.4349, 0.999], ["S", "2a", 0.3314, 0.1732, 0.3164], ["S", "2a", 0.3446, 0.541, 0.3561], ["S", "2a", 0.3452, 0.8236, 0.3905], ["S", "2a", 0.4767, 0.1548, 0.9303]], "relaxed_in": "r²SCAN+rVV10", "starting_structure": "a calculated one from the Alexandria database"}, "values": {"sites": {"Ba1": {"Vzz_1e21_V_per_m2": 5.67, "asymmetry": 0.77, "isotope": "137Ba", "quadrupole_coupling_size_MHz": 32.3, "highest_NQR_line_MHz": 17.7}, "Ba2": {"Vzz_1e21_V_per_m2": -7.82, "asymmetry": 0.99, "isotope": "137Ba", "quadrupole_coupling_size_MHz": 44.6, "highest_NQR_line_MHz": 25.7}, "Ba3": {"Vzz_1e21_V_per_m2": 9.19, "asymmetry": 0.97, "isotope": "137Ba", "quadrupole_coupling_size_MHz": 52.5, "highest_NQR_line_MHz": 30.1}, "Ba4": {"Vzz_1e21_V_per_m2": 5.75, "asymmetry": 0.41, "isotope": "137Ba", "quadrupole_coupling_size_MHz": 32.8, "highest_NQR_line_MHz": 16.8}, "Be1": {"Vzz_1e21_V_per_m2": -0.43, "asymmetry": 0.69, "isotope": "9Be", "quadrupole_coupling_size_MHz": 0.551, "highest_NQR_line_MHz": 0.296}, "Be2": {"Vzz_1e21_V_per_m2": 0.93, "asymmetry": 0.56, "isotope": "9Be", "quadrupole_coupling_size_MHz": 1.19, "highest_NQR_line_MHz": 0.626}, "Pa1": {"Vzz_1e21_V_per_m2": null}, "Pa2": {"Vzz_1e21_V_per_m2": null}, "S1": {"Vzz_1e21_V_per_m2": 4.24, "asymmetry": 0.71, "Vzz_axis": "towards a neighbouring Be", "isotope": "33S", "quadrupole_coupling_size_MHz": 7.12, "highest_NQR_line_MHz": 3.84}, "S2": {"Vzz_1e21_V_per_m2": -1.26, "asymmetry": 0.41, "Vzz_axis": "at 83° to its shortest bond (to Pa)", "isotope": "33S", "quadrupole_coupling_size_MHz": 2.11, "highest_NQR_line_MHz": 1.08}, "S3": {"Vzz_1e21_V_per_m2": 2.2, "asymmetry": 0.29, "Vzz_axis": "towards a neighbouring Be", "isotope": "33S", "quadrupole_coupling_size_MHz": 3.7, "highest_NQR_line_MHz": 1.88}, "S4": {"Vzz_1e21_V_per_m2": 1.67, "asymmetry": 0.77, "Vzz_axis": "at 83° to its shortest bond (to Pa)", "isotope": "33S", "quadrupole_coupling_size_MHz": 2.8, "highest_NQR_line_MHz": 1.53}, "S5": {"Vzz_1e21_V_per_m2": 3.64, "asymmetry": 0.37, "Vzz_axis": "towards a neighbouring Be", "isotope": "33S", "quadrupole_coupling_size_MHz": 6.11, "highest_NQR_line_MHz": 3.12}, "S6": {"Vzz_1e21_V_per_m2": -3.11, "asymmetry": 0.98, "isotope": "33S", "quadrupole_coupling_size_MHz": 5.22, "highest_NQR_line_MHz": 3.0}, "S7": {"Vzz_1e21_V_per_m2": -2.35, "asymmetry": 0.63, "Vzz_axis": "towards a neighbouring Pa", "isotope": "33S", "quadrupole_coupling_size_MHz": 3.95, "highest_NQR_line_MHz": 2.1}, "S8": {"Vzz_1e21_V_per_m2": 2.69, "asymmetry": 0.92, "Vzz_axis": "towards a neighbouring Be", "isotope": "33S", "quadrupole_coupling_size_MHz": 4.51, "highest_NQR_line_MHz": 2.56}, "S9": {"Vzz_1e21_V_per_m2": -0.97, "asymmetry": 0.64, "Vzz_axis": "at 88° to its shortest bond (to Pa)", "isotope": "33S", "quadrupole_coupling_size_MHz": 1.63, "highest_NQR_line_MHz": 0.87}, "S10": {"Vzz_1e21_V_per_m2": -4.88, "asymmetry": 0.99, "isotope": "33S", "quadrupole_coupling_size_MHz": 8.19, "highest_NQR_line_MHz": 4.72}}}, "ground_state": {"method": "r²SCAN+rVV10", "program": "dft", "energy_above_hull_meV_per_atom": 45, "magnetic_order": "antiferromagnetic"}, "notes_on_the_results": {"notes": ["In 10²¹ V/m², Vzz comes out as −29.2 (asymmetry 0.74) at Pa1 and +21.3 (asymmetry 0.88) at Pa2. That isn't given as a value, since the f shell may be partly filled, and this calculation can't be relied on for which of its orbitals are filled.", "Where the asymmetry is near 1, Vzz's sign and axis say little.", "The remaining notes are on the crystal's structure and ground state.", "The crystal's relaxation began in space group Cmc2_1 with 18 atoms in the primitive cell, and didn't keep that symmetry.", "The ground state's moments on protactinium are the spins alone, without the orbital moments that spin–orbit coupling brings. The real moments on protactinium, and their order, may be quite different, or they may vanish.", "Against the structure on which the magnetic orders were first compared, the lowest one's relaxation strains the crystal by up to 3.6% and shifts atoms by up to 0.52 Å."]}, "run_times": {"this_property": ["r²SCAN+rVV10 single point with electric field gradients, with its SCF unconverged (72 atoms, 48 k-points, spin-polarised): 37 min on 32 vCPUs (Intel Xeon).", "r²SCAN+rVV10 single point with electric field gradients (72 atoms, 48 k-points, spin-polarised): 87 min on 32 vCPUs (Intel Xeon).", "r²SCAN+rVV10 single point, unfinished (72 atoms, 48 k-points, spin-polarised): 5.0 h on 16 vCPUs (Intel Xeon).", "Together these used 146 vCPU-hours."]}}